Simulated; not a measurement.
{"stack": "SiO₂ on 4H-SiC(11-20)", "model": "The clean cell has 247 atoms and is 10.7 × 10.1 Å in the plane. It repeats 15 Å of 4H-SiC and 11 Å of amorphous SiO₂, with no vacuum. In the plane the 4H-SiC has r²SCAN's lattice constant (a = 3.078 Å). The film is one small, fully bonded network of about 2.2 g/cm³, which stands in for the glass. Interface 1 has seven Si–O, four C–Si and three C–O bonds to the film. Interface 2 has seven Si–O, five C–Si and two C–O bonds to the film. The cell is one of 48 networks that were annealed by switching bonds under a model of springs, with four H atoms on chosen sorts of site. The learned potential PET-MAD relaxed the lowest, and r²SCAN chose among eight for a low energy, a clean gap, a small field in the channel and a usual density. The cell was aged until 47 anneals and pushes with PET-MAD proposed nothing that r²SCAN put 0.01 eV lower. r²SCAN then relaxed its atoms and its period. A real interface has many local structures, and this is only one.", "method": "Plane-wave PAW DFT, with waves that fade out about a cutoff of 510 eV and end at 561, the one k-point (¼, ¼, ¼) and 0.01 eV of Gaussian smearing. The meta-GGA r²SCAN and the screened hybrid HSE06 each relaxed all the atoms, at a fixed lattice. A layer's band edges are calculated apart, in the same functional on a k-mesh, and lined up by the potential at its inner atoms. They are the bulk material's, and lack a thin layer's confinement, though a monolayer's are those of the lone sheet. A crystal's have r²SCAN's shift from spin–orbit coupling, which nothing else has, and a glass's lie in the tails of its bands. The edges of 4H-SiC are its own crystal's, unstrained, over the whole zone and with r²SCAN's shift from spin–orbit coupling. The edges of amorphous SiO₂ are the mean highest filled and lowest empty levels of 6 bulk cells of about 110 atoms, less any on an atom that lacks a bond. They lie in its bands' tails, lack spin–orbit coupling, and in HSE06 scatter by 0.03 and 0.02 eV. Learned potentials quenched those cells, which were picked from more for a low energy and a wide gap, and DFT relaxed them.", "known_errors": "Against 36 measured valence offsets at insulators, HSE06 was 0.73 eV off on average (36% of their size), mostly too low. That missed our marks, but beat predicting no change between like cases. Against 21 measured barriers for electrons, counted from either edge of the channel, HSE06 was 0.62 eV off on average (19% of their size). That missed our marks, but beat predicting no change between like cases. Laboratories differ by over 1 eV on several of these pairs, and many samples have an interlayer that these stacks lack. So small an interface with a glass has a dipole of its own: over the unstrained models of SiO₂ on Si(001), HSE06's barrier for holes runs from 3.4 to 4.1 eV, a range of 18%. G₀W₀'s edges aren't shown to be better than the hybrids'. It has no vertex terms or vibrations, its gap of Si is 1.41 eV, or 26% over the 1.12 measured at room temperature, and a start from r²SCAN made seven crystals' gaps 6 to 15% narrower.", "band_offsets": [{"at": "interface 1, 4H-SiC(11-20) under SiO₂", "from": "4H-SiC", "into": "amorphous SiO₂", "barrier for holes, eV": {"HSE06": 2.41, "HISS": 2.73, "TASK": 2.23, "r²SCAN": 2.0}, "barrier for electrons, eV": {"HSE06": 1.93, "HISS": 2.14, "TASK": 3.31, "r²SCAN": 1.76}}, {"at": "interface 2, 4H-SiC(11-20) under SiO₂", "from": "4H-SiC", "into": "amorphous SiO₂", "barrier for holes, eV": {"HSE06": 2.11, "HISS": 2.43, "TASK": 1.92, "r²SCAN": 1.68}, "barrier for electrons, eV": {"HSE06": 2.23, "HISS": 2.44, "TASK": 3.62, "r²SCAN": 2.08}}], "layers": [{"material": "4H-SiC", "heights_angstrom": [0.0, 15.2], "bulk_gap_eV": {"HSE06": 3.13, "HISS": 3.67, "TASK": 2.96, "r²SCAN": 2.6}, "the edges' shifts by G₀W₀ from HSE06, in the bulk crystal, eV": {"valence": -0.68, "conduction": -0.13}, "HSE06's slope of an electron's energy along z, eV/nm, by a fit that is drawn towards zero where the sites scatter": 0.04}, {"material": "amorphous SiO₂", "heights_angstrom": [15.2, 26.1], "bulk_gap_eV": {"HSE06": 7.47, "HISS": 8.54, "TASK": 8.5, "r²SCAN": 6.36}, "HSE06's slope of an electron's energy along z, eV/nm, by a fit that is drawn towards zero where the sites scatter": 0.22}], "this_cell's_own_gap_at_its_k_point_eV": {"HSE06": 3.89, "HISS": 4.48, "TASK": 3.63, "r²SCAN": 3.26}, "structure_in_HSE06": {"lattice_angstrom": [[10.662, 0.0, 0.0], [0.0, 10.077, 0.0], [0.455, 0.597, 26.135]], "symbols": ["Si", "C", "Si", "C", "Si", "C", "Si", "C", "Si", "C", "Si", "C", "Si", "C", "Si", "C", "Si", "C", "Si", "C", "Si", "C", "Si", "C", "Si", "C", "Si", "C", "Si", "C", "Si", "C", "Si", "C", "Si", "C", "Si", "C", "Si", "C", "Si", "C", "Si", "C", "Si", "C", "Si", "C", "Si", "C", "Si", "C", "Si", "C", "Si", "C", "Si", "C", "Si", "C", "Si", "C", "Si", "C", "Si", "C", "Si", "C", "Si", "C", "Si", "C", "Si", "C", "Si", "C", "Si", "C", "Si", "C", "Si", "C", "Si", "C", "Si", "C", "Si", "C", "Si", "C", "Si", "C", "Si", "C", "Si", "C", "Si", "C", "Si", "C", "Si", "C", "Si", "C", "Si", "C", "Si", "C", "Si", "C", "Si", "C", "Si", "C", "Si", "C", "Si", "C", "Si", "C", "Si", "C", "Si", "C", "Si", "C", "Si", "C", "Si", "C", "Si", "C", "Si", "C", "Si", "C", "Si", "C", "Si", "C", "Si", "C", "Si", "C", "Si", "C", "Si", "C", "Si", "C", "Si", "C", "Si", "C", "Si", "C", "Si", "C", "Si", "C", "H", "H", "H", "H", "Si", "Si", "Si", "Si", "Si", "Si", "Si", "Si", "Si", "Si", "Si", "Si", "Si", "Si", "Si", "Si", "Si", "Si", "Si", "Si", "Si", "Si", "Si", "Si", "Si", "Si", "O", "O", "O", "O", "O", "O", "O", "O", "O", "O", "O", "O", "O", "O", "O", "O", "O", "O", "O", "O", "O", "O", "O", "O", "O", "O", "O", "O", "O", "O", "O", "O", "O", "O", "O", "O", "O", "O", "O", "O", "O", "O", "O", "O", "O", "O", "O", "O", "O", "O", "O", "O", "O", "O", "O", "O", "O"], "positions_angstrom": [[1.02, 2.63, 0.78], [0.93, 4.53, 0.79], [4.57, 5.19, 0.74], [4.55, 7.07, 0.67], [1.17, 7.67, 0.9], [1.08, 9.51, 0.76], [2.8, 0.15, 0.63], [2.83, 2.07, 0.6], [6.33, 2.72, 0.78], [6.34, 4.59, 0.84], [9.92, 5.35, 0.8], [10.05, 7.22, 0.75], [6.34, 7.62, 0.68], [6.42, 9.52, 0.62], [8.12, 0.21, 0.73], [8.1, 2.11, 0.54], [1.91, 5.16, 2.3], [1.98, 7.03, 2.38], [0.13, 0.17, 2.23], [0.12, 2.05, 2.27], [3.7, 2.66, 2.19], [3.68, 4.55, 2.25], [7.25, 5.22, 2.32], [7.27, 7.11, 2.23], [3.72, 7.71, 2.26], [3.67, 9.61, 2.2], [5.45, 0.15, 2.17], [5.46, 2.03, 2.27], [9.02, 2.73, 2.15], [9.03, 4.62, 2.28], [9.05, 7.77, 2.24], [9.02, 9.66, 2.24], [1.01, 2.68, 3.8], [1.02, 4.56, 3.83], [4.58, 5.2, 3.79], [4.61, 7.1, 3.78], [1.04, 7.72, 3.83], [1.03, 9.61, 3.77], [2.8, 0.16, 3.75], [2.79, 2.06, 3.75], [6.35, 2.68, 3.79], [6.35, 4.57, 3.82], [9.91, 5.21, 3.82], [9.92, 7.11, 3.79], [6.38, 7.73, 3.77], [6.36, 9.61, 3.73], [8.13, 0.19, 3.77], [8.13, 2.09, 3.73], [1.92, 5.2, 5.34], [1.92, 7.1, 5.35], [0.13, 0.17, 5.31], [0.13, 2.06, 5.33], [3.68, 2.68, 5.3], [3.69, 4.57, 5.32], [7.24, 5.21, 5.34], [7.26, 7.1, 5.31], [3.7, 7.72, 5.31], [3.69, 9.61, 5.3], [5.46, 0.17, 5.29], [5.46, 2.06, 5.32], [9.02, 2.69, 5.3], [9.02, 4.58, 5.34], [9.03, 7.73, 5.32], [9.01, 9.62, 5.3], [1.02, 2.68, 6.86], [1.02, 4.57, 6.87], [4.58, 5.2, 6.86], [4.59, 7.1, 6.84], [1.03, 7.73, 6.87], [1.02, 9.61, 6.85], [2.8, 0.17, 6.84], [2.79, 2.06, 6.83], [6.35, 2.69, 6.86], [6.35, 4.57, 6.87], [9.91, 5.21, 6.86], [9.92, 7.1, 6.86], [6.36, 7.73, 6.85], [6.35, 9.61, 6.83], [8.13, 0.17, 6.84], [8.13, 2.07, 6.84], [1.92, 5.21, 8.4], [1.92, 7.1, 8.4], [10.79, 10.25, 8.39], [10.79, 2.06, 8.4], [3.68, 2.68, 8.37], [3.69, 4.57, 8.39], [7.25, 5.21, 8.4], [7.25, 7.1, 8.38], [3.7, 7.72, 8.38], [3.69, 9.61, 8.38], [5.46, 10.24, 8.38], [5.46, 2.06, 8.39], [9.01, 2.69, 8.38], [9.02, 4.58, 8.39], [9.03, 7.73, 8.39], [9.02, 9.62, 8.38], [1.01, 2.69, 9.95], [1.03, 4.58, 9.94], [4.59, 5.2, 9.92], [4.59, 7.1, 9.9], [1.03, 7.73, 9.93], [1.01, 9.62, 9.93], [2.79, 10.24, 9.91], [2.79, 2.06, 9.9], [6.34, 2.69, 9.93], [6.36, 4.58, 9.93], [9.92, 5.21, 9.92], [9.93, 7.1, 9.92], [6.37, 7.73, 9.91], [6.35, 9.62, 9.91], [8.12, 10.25, 9.91], [8.12, 2.06, 9.92], [1.93, 5.21, 11.47], [1.93, 7.1, 11.46], [10.78, 10.26, 11.47], [10.77, 2.08, 11.51], [3.67, 2.68, 11.43], [3.7, 4.56, 11.46], [7.26, 5.21, 11.46], [7.28, 7.1, 11.44], [3.71, 7.71, 11.42], [3.68, 9.6, 11.45], [5.44, 10.25, 11.45], [5.44, 2.07, 11.48], [9.0, 2.69, 11.46], [9.03, 4.58, 11.45], [9.05, 7.74, 11.45], [9.01, 9.62, 11.45], [1.02, 2.72, 13.06], [1.08, 4.62, 13.04], [4.6, 5.16, 13.0], [4.65, 7.04, 12.89], [1.08, 7.75, 13.01], [1.0, 9.62, 13.0], [2.77, 10.23, 12.98], [2.73, 2.04, 12.91], [6.33, 2.69, 13.03], [6.38, 4.57, 13.01], [9.95, 5.23, 12.96], [9.96, 7.11, 12.99], [6.39, 7.74, 12.95], [6.3, 9.63, 12.98], [8.08, 10.23, 12.98], [8.08, 2.05, 12.99], [1.99, 5.33, 14.59], [2.08, 7.21, 14.53], [10.7, 10.22, 14.5], [10.72, 2.04, 14.59], [3.57, 2.6, 14.43], [3.72, 4.5, 14.58], [7.29, 5.3, 14.49], [7.26, 7.16, 14.49], [3.86, 7.69, 14.39], [3.71, 9.53, 14.48], [5.44, 10.23, 14.57], [5.36, 2.05, 14.56], [8.98, 2.73, 14.43], [9.04, 4.61, 14.47], [9.02, 7.7, 14.52], [8.99, 9.56, 14.46], [8.49, 9.94, 15.36], [2.88, 2.09, 15.63], [1.46, 4.93, -0.08], [5.56, 2.29, -0.38], [3.64, 3.67, 25.14], [8.65, 3.3, 24.78], [1.72, 7.81, 18.95], [6.29, 7.83, 15.96], [2.46, 5.72, 20.78], [4.54, 4.29, 18.98], [0.99, 2.99, 21.31], [9.82, 9.22, 20.0], [5.01, 2.22, 22.68], [4.4, 7.38, 22.39], [10.3, 8.98, 25.42], [4.4, 9.03, 19.87], [3.3, 1.75, 20.26], [7.2, 0.67, 23.95], [1.79, 8.41, 15.95], [7.77, 5.79, 25.53], [4.99, 4.28, 15.98], [3.96, 8.34, 25.39], [6.87, 3.71, 20.65], [9.32, 2.13, 19.9], [10.02, 5.32, 15.9], [0.86, 3.14, 24.18], [7.15, 8.12, 18.91], [8.99, 8.37, 22.83], [9.69, 2.82, 16.93], [7.17, 6.36, 21.59], [1.66, 7.63, 17.35], [2.23, 4.02, 24.37], [10.04, 3.77, 24.08], [3.73, 5.34, 19.87], [5.82, 3.24, 21.76], [1.75, 4.41, 21.39], [8.46, 2.35, 15.96], [0.56, 9.47, 15.85], [0.97, 9.95, 25.55], [7.6, 4.56, 24.47], [6.1, 4.33, 19.37], [2.47, 7.74, 25.72], [7.77, 2.48, 20.13], [3.73, 10.45, 19.63], [0.34, 2.44, 15.97], [5.48, 2.69, 15.85], [0.61, 8.92, 19.34], [8.09, 2.03, 23.96], [5.91, 0.94, 23.02], [9.69, 2.09, 18.33], [3.02, 6.62, 22.01], [10.18, 3.22, 20.73], [4.76, 7.27, 15.72], [6.49, 10.47, 25.41], [6.43, 5.01, 15.85], [9.61, 4.43, 17.2], [4.58, 8.66, 21.43], [4.36, 4.6, 17.42], [5.84, 9.05, 19.15], [9.68, 0.68, 20.45], [4.39, 7.89, 23.92], [4.32, 5.09, 25.56], [1.39, 6.48, 19.83], [4.54, 2.92, 24.05], [5.66, 6.38, 22.16], [7.45, 7.41, 25.49], [3.73, 1.79, 21.81], [3.87, 9.98, 25.5], [1.01, 2.33, 22.8], [9.7, 6.93, 15.84], [1.71, 1.99, 20.27], [8.11, 7.02, 22.72], [3.98, 2.83, 19.3], [10.13, 8.28, 23.98], [9.15, 10.11, 25.55], [6.93, 7.5, 17.42], [9.73, 8.44, 21.4], [8.59, 8.88, 18.98], [9.38, 5.64, 25.71], [3.28, 8.06, 19.23], [3.06, 9.48, 15.78], [0.96, 5.07, 15.81], [6.2, 9.47, 15.82], [7.99, 9.59, 23.15], [7.19, 7.08, 20.14], [7.73, 4.88, 21.33], [0.77, 2.45, 25.65]]}, "run_times": ["r²SCAN relaxation (247 atoms): 31 s on 16 vCPUs (AMD EPYC).", "r²SCAN single point with a search for lower states in the DFT code (247 atoms): 78 s on 16 vCPUs (AMD EPYC).", "HSE06 relaxation (247 atoms): 183 s on 16 vCPUs (AMD EPYC).", "HSE06 single point with a search for lower states in the DFT code (247 atoms): 29 s on one H200.", "HISS single point with a search for lower states in the DFT code (247 atoms): 47 s on one H200.", "TASK single point with a search for lower states in the DFT code (247 atoms): 69 s on 16 vCPUs (AMD EPYC)."]}